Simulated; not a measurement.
{"formula": "C12H12FeO6", "space_group": "P2_1/c", "property": "Bader charges", "method": {"name": "r²SCAN+rVV10, with Bader's analysis of the density", "program": "our DFT code", "known_error": "In our tests on over 100 crystals, our DFT code's and VASP's mean charges of an element differed by 0.01 e in the median, and by about 0.3 e at most, in perchlorates, where our DFT code's match a calculation with all the electrons."}, "notes": ["Sites are numbered by element in the order of the structure's list, and are given only where an element's atoms differ by 0.05 e or more.", "A Bader charge is not an oxidation state: in a salt it's usually smaller, and in an alloy it also counts how the atoms share the space.", "Our own script averages the atoms' charges, and gives any maximum of the density on a bond between two like atoms of a non-metal or metalloid to those atoms.", "The remaining notes are on the crystal's structure and ground state.", "Without a U, the gap in r²SCAN+rVV10 of a compound with moments on an open d shell can be several times too narrow.", "r²SCAN+rVV10 can choose the wrong magnetic order, or give one to a crystal that really has none."], "caution": "The crystal's structure or ground state is in some doubt; see the notes after the results.", "structure": {"cell": {"a": 12.787, "b": 6.198, "c": 7.256, "beta": 93.32}, "sites": [["Fe", "2a", 0, 0, 0], ["H", "4e", 0.0823, 0.1008, 0.4106], ["H", "4e", 0.0796, 0.1199, 0.6266], ["H", "4e", 0.2437, 0.0778, 0.1126], ["H", "4e", 0.2969, 0.6059, 0.2083], ["H", "4e", 0.3659, 0.2133, 0.4662], ["H", "4e", 0.4594, 0.6501, 0.1454], ["C", "4e", 0.1466, 0.7506, 0.7533], ["C", "4e", 0.2532, 0.7448, 0.6932], ["C", "4e", 0.2946, 0.5626, 0.6258], ["C", "4e", 0.3989, 0.5356, 0.564], ["C", "4e", 0.4252, 0.1615, 0.9814], ["C", "4e", 0.4764, 0.6969, 0.5811], ["O", "4e", 0.0791, 0.2045, 0.5133], ["O", "4e", 0.0884, 0.5822, 0.7395], ["O", "4e", 0.1141, 0.5741, 0.3203]], "relaxed_in": "r²SCAN+rVV10", "starting_structure": "a measured one from the Crystallography Open Database"}, "values": {"mean_charges_e": {"Fe": 1.66, "H": 0.26, "C": 0.24, "O": -1.28}, "charges_of_unlike_sites_e": {"H1": 0.65, "H2": 0.63, "H3": 0.1, "H4": 0.06, "H5": 0.05, "H6": 0.06, "C1": 1.62, "C2": -0.03, "C3": -0.04, "C4": 0.0, "C5": -0.05, "C6": -0.04}, "mean_basin_volumes_Å3": {"Fe": 9.0, "H": 5.1, "C": 10.2, "O": 15.0}}, "ground_state": {"method": "r²SCAN+rVV10", "program": "our DFT code", "energy_above_hull_meV_per_atom": 169, "magnetic_order": "ferromagnetic", "kind_of_order_is_decided_in_this_method": false}, "notes_on_the_results": {"notes": ["The remaining notes are on the crystal's structure and ground state.", "Its volume ends 7% smaller than in the measured structure from which it began.", "The magnetic order is undecided, since the lowest states are too close to rank with confidence.", "The gap depends on the order: in r²SCAN+rVV10 and on the same k-points, another state, with opposed spins and no net moment, has a gap that is 0.11 eV wider."]}, "run_times": {"this_property": ["Our DFT code, r²SCAN+rVV10 single point with Bader charges (62 atoms, 80 k-points, spin-polarised): 92 s on 16 vCPUs (AMD EPYC)."]}}